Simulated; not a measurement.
{"formula": "Li5Cr3(PO4)4", "space_group": "P1", "property": "Bader charges", "method": {"name": "r²SCAN+U (U = 1 eV on Cr), with Bader's analysis of the density", "program": "our DFT code", "known_error": "In our tests on over 100 crystals, our DFT code's and VASP's mean charges of an element differed by 0.01 e in the median, and by about 0.3 e at most, in perchlorates, where our DFT code's match a calculation with all the electrons."}, "notes": ["Sites are numbered by element in the order of the structure's list, and are given only where an element's atoms differ by 0.05 e or more.", "A Bader charge is not an oxidation state: in a salt it's usually smaller, and in an alloy it also counts how the atoms share the space.", "Our own script averages the atoms' charges, and gives any maximum of the density on a bond between two like atoms of a non-metal or metalloid to those atoms.", "The remaining notes are on the crystal's structure and ground state.", "In our tests on oxides, the gap in r²SCAN with a U missed measured ones by 0.5 eV on average, and was about as often too wide as too narrow.", "r²SCAN+U can choose the wrong magnetic order, or give one to a crystal that really has none."], "caution": "The crystal's structure or ground state is in some doubt; see the notes after the results.", "values": {"mean_charges_e": {"Li": 0.91, "Cr": 1.67, "P": 3.87, "O": -1.57}, "charges_of_unlike_sites_e": {"Cr1": 1.52, "Cr2": 1.98, "Cr3": 1.5, "O1": -1.54, "O2": -1.59, "O3": -1.61, "O4": -1.51, "O5": -1.53, "O6": -1.63, "O7": -1.57, "O8": -1.52, "O9": -1.51, "O10": -1.57, "O11": -1.56, "O12": -1.63, "O13": -1.52, "O14": -1.59, "O15": -1.63, "O16": -1.55}, "mean_basin_volumes_Å3": {"Li": 3.2, "Cr": 10.6, "P": 2.8, "O": 14.9}}, "structure": {"cell": {"a": 4.935, "b": 7.879, "c": 8.447, "alpha": 109.58, "beta": 90.65, "gamma": 104.93}, "sites": [["Li", "1a", 0, 0, 0], ["Li", "1a", 0.0415, 0.1175, 0.3927], ["Li", "1a", 0.4396, 0.8669, 0.3981], ["Li", "1a", 0.6066, 0.0656, 0.8019], ["Li", "1a", 0.6643, 0.1969, 0.2053], ["Cr", "1a", 0.2495, 0.3512, 0.83], ["Cr", "1a", 0.3338, 0.6049, 0.6047], ["Cr", "1a", 0.8352, 0.6079, 0.1163], ["P", "1a", 0.2458, 0.4066, 0.2064], ["P", "1a", 0.42, 0.7975, 0.0151], ["P", "1a", 0.7053, 0.3074, 0.5669], ["P", "1a", 0.9652, 0.8974, 0.6334], ["O", "1a", 0.0363, 0.3717, 0.5978], ["O", "1a", 0.0377, 0.0822, 0.7938], ["O", "1a", 0.0816, 0.9312, 0.4783], ["O", "1a", 0.0819, 0.7608, 0.6859], ["O", "1a", 0.0905, 0.437, 0.0592], ["O", "1a", 0.088, 0.2154, 0.2126], ["O", "1a", 0.1191, 0.8049, 0.0554], ["O", "1a", 0.2349, 0.5698, 0.3664], ["O", "1a", 0.4193, 0.6283, 0.8504], ["O", "1a", 0.5468, 0.4019, 0.1628], ["O", "1a", 0.5713, 0.7694, 0.1605], ["O", "1a", 0.5781, 0.9805, 0.9923], ["O", "1a", 0.5923, 0.4539, 0.5305], ["O", "1a", 0.5905, 0.269, 0.7242], ["O", "1a", 0.6347, 0.1283, 0.4104], ["O", "1a", 0.6351, 0.8368, 0.6105]], "relaxed_in": "r²SCAN+U (U = 1 eV on Cr)", "starting_structure": "a calculated one from the Materials Project"}, "ground_state": {"method": "r²SCAN+U", "program": "our DFT code", "energy_above_hull_meV_per_atom": 13, "magnetic_order": "ferrimagnetic", "kind_of_order_is_decided_in_this_method": false}, "notes_on_the_results": {"notes": ["The remaining notes are on the crystal's structure and ground state.", "The magnetic order is undecided, since the lowest states are too close to rank with confidence."]}, "run_times": {"this_property": ["Our DFT code, r²SCAN+U single point with Bader charges (28 atoms, 160 k-points, spin-polarised): 4.4 min on 16 vCPUs (Intel Xeon)."]}}